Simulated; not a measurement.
{"formula": "MnInGaBr4", "space_group": "P2_1/m", "property": "magnetocrystalline anisotropy and orbital moments", "method": {"name": "r²SCAN with spin–orbit coupling, in the projected form, by second variation", "program": "dft", "known_error": "On insulators with first-row d³ or high-spin d⁵ ions in our tests, it missed the measured anisotropy by up to 0.35 meV per magnetic atom. On eight of those in the DFT code, second variation missed by up to 0.13 meV, which was half of that crystal's measured value, and gave the wrong sign for one with a tiny anisotropy. r²SCAN has no unique form for spins that can tilt. On 60 random magnets with small cells, in the DFT code but with older PAW data and coarser k-meshes, the spin–orbit part in its multicollinear form, which we trust less, differed from the projected form's by a median of 21%, and had the other sign for 6. In the projected form, second variation came within 10% of self-consistent runs for 56 of the 58 of those that had both."}, "notes": ["These values belong to the calculated collinear order, which may well not be the real one, and another order would have others.", "The anisotropy is for 0 K, and includes the dipolar energy. We haven't tested the orbital moments against measurements.", "An element's sites are numbered as they come in the structure.", "The remaining notes are on the crystal's structure and ground state.", "In our tests on five chlorides and bromides, the gap in r²SCAN with a U was up to 1.5 eV too narrow.", "r²SCAN+U+rVV10 can choose the wrong magnetic order, or give one to a crystal that really has none."], "caution": "Some of these results are doubtful; see the notes after them.", "values": {"anisotropy_constant_MJ_per_m3": 0.047, "anisotropy_energy_meV_per_magnetic_atom": 0.065, "easy_axis": "b", "hard_axis": "[−0.08 0 1]", "direction_is_clear_of_the_known_error": false, "orbital_moments_μB": {"spins along b": {"Mn": 0.016}, "spins along [1 0 0.30]": {"Mn": 0.014}}}, "structure": {"cell": {"a": 7.298, "b": 7.328, "c": 8.656, "beta": 107}, "sites": [["Mn", "2e", 0.2481, 0.25, 0.3186], ["In", "2e", 0.7615, 0.25, 0.9609], ["Ga", "2e", 0.7778, 0.25, 0.4632], ["Br", "2e", 0.3999, 0.25, 0.0969], ["Br", "2e", 0.4461, 0.25, 0.6076], ["Br", "4f", 0.0109, 0.5099, 0.2684]], "relaxed_in": "r²SCAN+U+rVV10 (U = 1.7 eV on Mn)", "starting_structure": "a calculated one from the Alexandria database"}, "ground_state": {"method": "r²SCAN+U+rVV10", "program": "dft", "energy_above_hull_meV_per_atom": 115, "magnetic_order": "antiferromagnetic"}, "notes_on_the_results": {"notes": ["In the calculated order, spins are opposed in all of the Mn–Mn pairs at 5.48 Å and in all at 6.56 Å. The real crystal's pattern can be another.", "Spin–orbit coupling is added to the collinear state by second variation. In r²SCAN the spin moments within atomic spheres are Mn ±4.33, Br1 ±0.04, Br3 ±0.04 μB. This calculation leaves out the U, so its moments and gap differ from the ground state's. Without spin–orbit coupling, and on a rough k-mesh, the gap is about 2.8 eV.", "The easiest direction comes out as b. Spins along [1 0 0.30] cost 0.065 meV per magnetic atom more, and along [−0.08 0 1], the hardest, 0.159. The barrier between the first two is K = 0.047 MJ/m³. In our tests on insulators semilocal functionals have missed by as much as this K, so which direction is easiest is in some doubt.", "In meV per magnetic atom, the energy along [1 0 0.30] less that along b is made of +0.067 from spin–orbit coupling in second variation and −0.002 from the dipolar fields between the atoms (without a sample's shape). Half the change in each element's spin–orbit energy is Mn +0.045, In −0.002, Ga +0.000, Br +0.022. That splits what two elements cause together equally between them, and would add up to the first part if second order were exact.", "Orbital moments are means over a site's atoms, projected on orthogonalised (Löwdin) atomic orbitals, in second variation, and positive where parallel to the atom's spin.", "The dipolar part is summed over the spin density of the run without spin–orbit coupling. It leaves out each atom's field on itself, taking an atom to be all the points that lie nearest to it. With touching spheres as the atoms, it would be +0.000 meV per magnetic atom, in place of −0.002.", "In its projected form, r²SCAN sees the spin density only along the direction that is being tested, so a tilt of the spins away from that direction has no exchange field.", "The finest k-mesh has 192 points, with a smearing of 0.05 eV. The directions are compared by their free energies at that smearing. The PAW data and the cutoff, of 528 eV, are the defaults of the DFT code.", "The remaining notes are on the crystal's structure and ground state.", "The crystal's relaxation moved far from the starting structure."]}, "run_times": {"this_property": ["r²SCAN single point (14 atoms, 24 k-points, spin-polarised): 72 s on 4 vCPUs (Intel Xeon).", "NumPy and SciPy, dipolar sum over the spin density: 41 s on 4 vCPUs (Intel Xeon).", "r²SCAN single point with force-theorem magnetic anisotropy, continued from the converged state, 2 runs (14 atoms, 24 k-points, spin-polarised): 86 s and 8.1 min (192-point k-mesh for the non-self-consistent bands) on 4 vCPUs (Intel Xeon).", "Together these used 46 vCPU-minutes."]}}